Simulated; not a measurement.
{"material": "amorphous Ge₃₂Sn₁₄S₅₄", "nominal_atomic_percent": {"Ge": 32.0, "S": 54.0, "Sn": 14.0}, "how_its_cells_were_made": "A learned potential (a NEP) cooled 6 melts of about 100 atoms (starting temperature 1200 K) at 0.7 K/ps, under 0.3 GPa, and another, PET-MAD, annealed them. VASP, in r²SCAN+rVV10 without spin, then relaxed each glass's atoms and volume at 0 K. The melts were cooled under a load, which was chosen to bring six trial glasses near their measured densities. So fast a quench leaves more disorder than a real glass has, and the composition may really crystallise or unmix.", "cell": "Number 2 of 6. One cell's values scatter about the glass's.", "atoms_in_the_cell": {"Ge": 32, "S": 54, "Sn": 14}, "structure": {"method": "A learned potential's quench, last relaxed in r²SCAN+rVV10 by our DFT code.", "cubic_cell_side_angstrom": 13.527, "positions_angstrom": {"Ge": [[12.81, 1.97, 8.95], [4.9, 3.88, 0.43], [1.01, 10.16, 11.74], [5.65, 4.92, 6.02], [1.0, 4.84, 9.7], [9.13, 0.69, 8.8], [1.2, 13.27, 3.99], [7.31, 5.6, 13.15], [12.87, 8.48, 4.93], [7.99, 11.16, 4.76], [6.51, 10.39, 1.03], [9.51, 13.17, 4.62], [11.69, 10.76, 5.2], [13.3, 8.04, 8.96], [8.97, 9.51, 11.87], [11.42, 7.53, 1.2], [10.83, 10.07, 13.36], [6.72, 9.42, 3.39], [11.06, 1.23, 1.81], [3.53, 3.67, 7.69], [10.56, 0.61, 6.67], [9.11, 5.48, 6.15], [4.98, 10.52, 11.29], [12.64, 2.18, 6.34], [5.66, 2.44, 10.26], [9.38, 3.97, 9.31], [3.74, 12.18, 4.48], [0.5, 12.38, 13.09], [2.96, 7.54, 10.39], [2.73, 6.55, 5.62], [3.32, 11.69, 1.69], [2.23, 1.52, 1.11]], "S": [[13.11, 6.72, 2.36], [5.09, 5.22, 8.18], [5.28, 6.86, 5.03], [4.98, 5.91, 13.06], [10.56, 4.3, 7.36], [1.84, 8.08, 12.19], [10.7, 2.08, 10.03], [7.51, 12.36, 0.57], [2.82, 3.26, 13.37], [2.95, 5.3, 10.62], [7.57, 4.01, 5.41], [0.06, 13.43, 9.61], [1.39, 4.4, 7.54], [2.1, 5.59, 3.63], [8.84, 1.29, 3.25], [2.78, 11.13, 10.49], [7.17, 8.86, 12.97], [8.12, 7.01, 7.39], [4.58, 9.96, 4.21], [7.68, 2.53, 8.58], [10.18, 6.19, 4.35], [12.36, 8.52, 12.97], [12.07, 7.81, 7.12], [10.4, 5.72, 0.45], [1.08, 11.24, 1.46], [7.59, 6.43, 1.78], [4.09, 3.38, 5.56], [9.72, 9.58, 5.17], [11.39, 12.34, 3.65], [1.63, 8.82, 5.05], [2.34, 1.68, 3.29], [1.93, 8.16, 8.46], [0.95, 0.68, 6.23], [0.16, 1.15, 0.43], [5.0, 8.32, 10.31], [9.68, 7.75, 10.7], [0.34, 3.0, 10.7], [4.36, 10.13, 0.22], [5.76, 13.28, 4.42], [12.05, 3.29, 2.89], [3.81, 1.81, 8.8], [10.33, 2.49, 0.08], [10.26, 9.35, 1.9], [3.68, 13.51, 0.28], [6.89, 3.14, 13.25], [7.21, 11.01, 6.93], [3.76, 12.01, 7.0], [12.82, 6.2, 10.14], [5.09, 3.94, 2.61], [5.76, 0.12, 10.6], [11.6, 12.16, 12.99], [11.45, 12.02, 7.22], [8.44, 11.11, 10.43], [12.77, 9.93, 10.04]], "Sn": [[8.03, 13.48, 11.7], [12.47, 3.93, 0.37], [12.74, 5.13, 4.55], [6.46, 0.97, 2.12], [9.64, 9.13, 7.8], [5.9, 13.42, 7.14], [1.99, 7.9, 2.51], [9.23, 4.39, 2.47], [0.65, 11.97, 7.55], [5.1, 6.53, 2.38], [2.43, 0.1, 11.26], [11.0, 12.17, 10.16], [7.73, 6.18, 10.31], [4.9, 9.65, 6.85]]}}, "density": {"method": "The volume that VASP's r²SCAN+rVV10 gave after the learned potential's quench.", "known_error": "It was about 4% under the measured density in 32 chalcogenide glasses and films.", "g_per_cm3": 3.84}, "thermal_conductivity": {"method": "Calculated by the harmonic theory of Allen and Feldman, in r²SCAN+rVV10 without spin, by our plane-wave PAW DFT code. That relaxed the cell's atoms again at its volume, to 0.003 eV/Å, and found its force constants by perturbation theory, at 300 eV and Γ. They were interpolated to 4×4×4 wavevectors, with the long-ranged forces of the Born charges. A mode's diffusivity sums its couplings to the others by the heat flux, and we gave that sum's delta function a Gaussian's standard deviation of 0.53 meV, which is four spacings of the lower half of the modes. The modes have Bose–Einstein statistics, and the structure is frozen at every temperature. Anharmonicity, the long free paths of sound waves, any electrons' heat and a film's interfaces are left out.", "known_error": "It usually reads low, and it failed its check on changes. For about 35 chalcogenide glasses and films at room temperature, it gave a median of about 0.75 of the measured value, and 0.6 to 1.15 for eight in ten. Most bulk selenides read about 0.7, as did Ge₂Sb₂Te₅, the best-measured film, while one laboratory's films and two Te-rich glasses mostly read high. It followed the changes among bulk Ge–Ga–Se glasses, but among like tellurides it did worse than assuming none. Other temperatures are unchecked, and many such glasses soften or crystallise below 600 K.", "cautions": ["Some of these results are doubtful; see the notes after them."], "at_300_k_w_per_m_k": 0.236, "along_x_y_and_z_at_300_k_w_per_m_k": [0.253, 0.227, 0.228], "by_temperature_w_per_m_k": {"100 K": 0.193, "150 K": 0.216, "200 K": 0.227, "250 K": 0.233, "300 K": 0.236, "400 K": 0.24, "500 K": 0.242, "600 K": 0.243}, "notes_on_the_results": {"cautions": ["In this cell, some interpolated modes away from Γ are imaginary, and are left out."]}}, "dielectric_response": {"method": "Perturbation theory in r²SCAN+rVV10 by our DFT code, on one shifted k-point, with the ions' part from the harmonic modes at Γ. One soft mode can dominate that part in a cell.", "known_error": "These weren't checked against measurements, and defect levels in a quenched cell's gap can inflate them. In 99 chalcogenide cells the electronic constant was a median 6% above that of a method in VASP, and the static one 9%. In this cell, the program warned that the k-points may be too few for this response.", "electronic_dielectric_constant": 8.81, "static_dielectric_constant": 25.0, "mean_born_charges_e": {"Ge": 2.28, "S": -2.17, "Sn": 3.16}}, "run_times": ["r²SCAN+rVV10 relaxation, perturbation theory with a field and Allen–Feldman sums in our DFT code (100 atoms): 658 s on 16 vCPUs (AMD EPYC)."]}